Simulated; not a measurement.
{"formula": "AgMgCrCl6", "space_group": "P-31c", "property": "Bader charges", "method": {"name": "r²SCAN+U (U = 1 eV on Cr), with Bader's analysis of the density", "program": "our DFT code", "known_error": "In our tests on over 100 crystals, our DFT code's and VASP's mean charges of an element differed by 0.01 e in the median, and by about 0.3 e at most, in perchlorates, where our DFT code's match a calculation with all the electrons."}, "notes": ["A Bader charge is not an oxidation state: in a salt it's usually smaller, and in an alloy it also counts how the atoms share the space.", "Our own script averages the atoms' charges, and gives any maximum of the density on a bond between two like atoms of a non-metal or metalloid to those atoms.", "The remaining notes are on the crystal's structure and ground state.", "In our tests on five chlorides and bromides, the gap in r²SCAN with a U was up to 1.5 eV too narrow.", "r²SCAN+U can choose the wrong magnetic order, or give one to a crystal that really has none."], "caution": "The crystal's structure or ground state is in some doubt; see the notes after the results.", "values": {"mean_charges_e": {"Ag": 0.69, "Mg": 1.74, "Cr": 1.66, "Cl": -0.68}, "mean_basin_volumes_Å3": {"Ag": 19.7, "Mg": 5.5, "Cr": 9.2, "Cl": 27.7}}, "structure": {"cell": {"a": 6.25, "c": 11.877}, "sites": [["Ag", "2b", 0, 0, 0], ["Mg", "2c", "1/3", "2/3", 0.25], ["Cr", "2d", "2/3", "1/3", 0.25], ["Cl", "12i", 0.0155, 0.3657, 0.6353]], "relaxed_in": "r²SCAN+U (U = 1 eV on Cr)", "starting_structure": "a calculated one from the Alexandria database"}, "ground_state": {"method": "r²SCAN+U", "program": "our DFT code", "energy_above_hull_meV_per_atom": 9, "magnetic_order": "ferromagnetic", "kind_of_order_is_decided_in_this_method": false}, "notes_on_the_results": {"notes": ["The remaining notes are on the crystal's structure and ground state.", "The magnetic order is undecided, since the lowest states are too close to rank with confidence.", "The gap depends on the order: in r²SCAN+U and on the same k-points, another state, with opposed spins and no net moment, has a gap that is 0.09 eV wider."]}, "run_times": {"this_property": ["Our DFT code, r²SCAN+U single point with Bader charges (18 atoms, 144 k-points, spin-polarised): 38 s on 16 vCPUs (Intel Xeon)."]}}